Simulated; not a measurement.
{"formula": "Cd4BeS5", "space_group": "I-4", "property": "point defect", "of": {"defect": "S on Cd's site"}, "method": {"name": "r²SCAN supercell at one k-point, searched from several starting structures in PBEsol, corrected for its size, and set against HSE06's band edges", "program": "VASP 6.6.1, with our DFT code for the band edges and the permittivity, and pydefect 0.10.1 for the correction"}, "notes": ["The remaining notes are on the crystal's structure and ground state.", "The gap in r²SCAN is typically 20 to 30% too narrow, by our tests."], "caution": "Some of these results are doubtful; see the notes after them.", "structure": {"cell": {"a": 8.922, "c": 5.691}, "sites": [["Cd", "8g", 0.1045, 0.2902, 0.4999], ["Be", "2a", 0, 0, 0], ["S", "2c", 0, 0.5, 0.25], ["S", "8g", 0.0837, 0.8217, 0.786]], "relaxed_in": "r²SCAN", "starting_structure": "a calculated one, made by putting other elements into a structure from the Materials Project or the Crystallography Open Database and relaxing it with the learned potential PET-OMat"}, "values": {"host_band_gap_eV": 2.6, "stable_charges": [2, 1, 0, -2], "further_charges_may_be_stable": true, "transition_levels": [{"charges": "+2/+1", "above_valence_band_eV": 0.22, "below_conduction_band_eV": 2.38}, {"charges": "+1/0", "above_valence_band_eV": 0.71, "below_conduction_band_eV": 1.89}, {"charges": "0/-2", "above_valence_band_eV": 1.98, "below_conduction_band_eV": 0.62}], "formation_energy_with_fermi_level_at_valence_band_top_eV": {"+3": 1.06, "+2": 0.88, "+1": 1.1, "0": 1.8, "-1": 3.8, "-2": 5.76}, "formation_energy_with_fermi_level_in_mid_gap_eV": 1.8, "growth_for_these_energies": {"favours_the_defect": "most", "chemical_potentials_from_elements_at_0_K_eV": {"S": 0.0, "Cd": -1.62}, "in_equilibrium_with": ["the phases into which the crystal would decompose, in its place", "elemental S", "solid CdS from the Materials Project"]}, "opposite_growth": {"chemical_potentials_from_elements_at_0_K_eV": {"S": -1.62, "Cd": 0.0}, "in_equilibrium_with": ["the phases into which the crystal would decompose, in its place", "elemental Cd", "solid CdS from the Materials Project"], "adds_to_formation_energy_eV": 3.24}, "unpaired_electrons": {"+2": 0, "+1": 1, "0": 0, "-2": 0}, "capture_of_a_carrier": {"charge_before": 1, "captures": "electron", "zero_phonon_line_eV": 1.89, "relaxation_energy_eV": 0.57, "mean_phonon_energy_meV": 25, "huang_rhys_factor": 22.5, "classical_barrier_to_nonradiative_capture_eV": 0.76, "emission_peak_if_radiative_eV": 1.32, "emission_width_at_300_K_eV": 0.42}}, "ground_state": {"method": "r²SCAN", "program": "our DFT code", "energy_above_hull_meV_per_atom": 25, "magnetic_order": "none"}, "notes_on_the_results": {"notes": ["Charges from +4 to −2 were calculated, in a supercell of 50 atoms whose images lie 10.6 Å apart. There, at one mean-value k-point, away from Γ, VASP relaxed 28 defect structures with PBEsol, and then, with r²SCAN, the best at each charge that the defect held. A relaxation stops, often at its first step in the second functional, once it is predicted to gain under 4 meV more in the first or 8 meV in the second, and that gain is counted. One that runs out of steps may have up to 50 meV left. The size correction (after Kumagai and Oba) uses a static permittivity of 9.1.", "Aligned by the mean electrostatic potential, HSE06's valence-band top lies 0.39 eV below r²SCAN's, and its conduction-band bottom 0.17 eV above r²SCAN's, whose gap is 2.04 eV with the supercell's settings. Unless it is said below, a deep level stays put while those edges move, so its depth changes by that edge's shift.", "The level (0/−2) takes more than one electron at once, but there the charge −1 lies 0.02 eV higher, so near that a negative U isn't shown.", "At a charge of +2, it has 2 S at 2.02 to 2.11 Å, where Cd had 4 S at 2.54 Å (of which 2 S are now 2.75 to 2.79 Å away), and lies 0.3 Å off the site. At a charge of +1, with one unpaired electron and 61% of the atoms' spin on two S, it has 2 S at 2.07 to 2.10 Å, where Cd had 4 S at 2.54 Å (of which 2 S are now 2.99 Å away), and lies 0.5 Å off the site. At a charge of 0, it has 2 S at 2.13 to 2.17 Å, where Cd had 4 S at 2.54 Å (of which 2 S are now 2.85 to 3.36 Å away), and lies 0.9 Å off the site. At a charge of −2, it has 1 S at 2.14 Å and 1 Cd at 2.58 Å, where Cd had 4 S at 2.54 Å (of which 3 S are now 3.01 to 3.61 Å away), and lies 1.7 Å off the site, and one S atom has moved 1.1 Å away from the defect's site.", "These energies put the crystal 25 meV per atom above its competing phases of other formulas, which is within the functional's error, so it is taken as level with them, which narrows the chemical potentials' range or fixes them.", "At a charge of +1 the defect can capture an electron from the conduction-band bottom, which frees 1.89 eV. The atoms then move, by 4.3 amu^½ Å in mass-weighted distance, and give 0.57 eV to phonons, so the emission peaks at 1.32 eV. Of that relaxation, 0.14 eV is the correction for the cell's size, mostly for the ions' polarisation beyond it. The motion and its forces are only those within the cell. By the forces that set off that motion, the phonons' mean energy is 25 meV, and so the Huang–Rhys factor is 22. That makes the band 0.28 eV wide at half its height in the cold, and 0.42 eV at 300 K. The two states' parabolas cross 0.76 eV up, which is the classical barrier to capture without light. Any error in HSE06's gap passes into these energies. Stiff modes rule the phonons' mean energy, so the Huang–Rhys factor is a lower bound. In our tests in GaN, this method's emission peaks were 0.15 to 0.9 eV too low.", "That near the valence-band top, and at so high a charge, (+2/+1) may not lie in the gap at all, given the error of the correction for the cell's size.", "With the Fermi level at the valence-band top, the formation energy is 2.65 eV at a charge of +4. By these runs that charge is never stable, and in a larger cell the defect may not keep it.", "At a charge of +3, where it isn't stable, the last carriers may be the band's own, which only so small a cell holds near the defect. The size correction reaches 1.8 eV, so the energy at a charge of +3 is less sure. The level (+2/+1) lies inside r²SCAN's own valence band, and would leave the gap if it moved with that edge to HSE06's. Only the nearest neighbours are listed, so longer bonds may be left out. HSE06 often makes so wide a gap too narrow, by a few tenths of an eV or, in the widest, by over 2 eV, so levels may lie further from one edge or both than is given, and one just inside the true gap may be missed. The edges' error also passes into the formation energies of charged states, and of those with a shallow or localised carrier."], "on_the_method": {"known_error": "This sort of defect wasn't checked systematically, but donors' levels deeper than 0.1 eV were 0.4 eV from measured ones on average, and anion vacancies' 0.6 eV; formation energies were 0.5 eV off for Schottky and Frenkel pairs, nearly all in halides, and a like calculation of neutral oxygen vacancies was 0.8 eV off."}}, "run_times": {"this_property": ["Our DFT code, r²SCAN single point (10 atoms, 45 k-points): 7 s on 4 vCPUs (Intel Xeon 6975P-C).", "Our DFT code, HSE06 single point (10 atoms, 45 k-points): 35 s on 16 vCPUs (AMD EPYC).", "Our DFT code, r²SCAN single point with band energies (10 atoms, 5×5×5 k-mesh, bands at 4 k-points): 13 s on 4 vCPUs (AMD EPYC).", "Our DFT code, r²SCAN DFPT Γ-point phonons, permittivity and Born charges with their ground state (10 atoms, 81 k-points, further k-points of its own for the field's response): 49 s on 16 vCPUs (AMD EPYC).", "pydefect, finite-size charge corrections, 29 runs: 2 to 3 s each on 4 vCPUs (AMD EPYC), summing to 81 s.", "Its runs, timed or not, include those on the perfect crystal, and any on an element, but not those behind its hull of competing phases."]}}